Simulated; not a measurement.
{"formula": "Ca2ZrTiO6", "space_group": "P2_1/c", "property": "band gap", "method": {"name": "HSE06, without phonons or spin–orbit coupling, but for the values that name the coupling", "program": "dft"}, "values": {"band_gap_eV": 4.58, "gap_type": "direct", "valence_top_at": "Γ", "conduction_bottom_at": "Γ", "least_direct_gap_eV": 4.58, "band_gap_with_spin_orbit_eV": 4.57}, "structure": {"cell": {"a": 5.47, "b": 5.62, "c": 9.523, "beta": 124.81}, "sites": [["Ca", "4e", 0.2623, 0.0491, 0.7501], ["Zr", "2a", 0, 0, 0], ["Ti", "2d", 0.5, 0, 0.5], ["O", "4e", 0.1645, 0.0303, 0.2582], ["O", "4e", 0.2601, 0.6975, 0.0487], ["O", "4e", 0.3556, 0.2119, 0.0503]], "relaxed_in": "r²SCAN", "starting_structure": "a calculated one from the Alexandria database"}, "ground_state": {"method": "r²SCAN", "program": "dft", "energy_above_hull_meV_per_atom": 13, "band_gap_eV": 3.44, "magnetic_order": "none"}, "notes_on_the_results": {"notes": ["The gap with spin–orbit coupling is HSE06's, less the 0.01 eV that the coupling takes from the gap in r²SCAN on this structure."], "on_the_method": {"known_error": "In our tests on 35 oxides of early transition metals to which it gave over 4 eV, HSE06's gap was always wider than the measured one, mostly an edge of absorption, by 1.0 eV on average."}}, "run_times": {"this_property": ["HSE06 single point with band energies (20 atoms, 24 k-points, bands at 5 k-points): 25 s on 16 vCPUs (AMD EPYC).", "r²SCAN+SOC single point with band energies (20 atoms, 36 k-points, with a search for the band edges over many further k-points): 15 s on 16 vCPUs (AMD EPYC).", "Together these used 11 vCPU-minutes.", "Of these, the runs added for a study of the band edges with spin–orbit coupling (methods run: r²SCAN+SOC) used 4.0 vCPU-minutes.", "A calculation may also rest on runs that weren't added for it."]}}